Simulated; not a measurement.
{"series": "Crystals of W with 2 ligands bound by 1 H, 1 ligand bound by 10 C", "what_changes": "the ligands, or the crystal's form", "about": "These values are gathered from the members' own records, and the series may have further members that aren't given here. A pair of members is compared in the methods that have both. The methods disagree on it if two put it in opposite orders, each by more than any stated margin, and it's otherwise too close to tell if one is within that margin. Signs are counted likewise. A percentage is null where the mean size is within the margin. Agreement between methods doesn't show that they're right.", "quantities": [{"quantity": "the static energy of sublimation, in kJ/mol", "methods_and_checks": ["Plane-wave PAW DFT in VASP 6.6.1, at 520 eV, without spin–orbit coupling. rev-vdW-DF2 relaxed the crystal, with its cell and in its starting symmetry unless a mode at Γ proved clearly unstable, and the free molecule. r²SCAN-D4, r²SCAN+rVV10 and, in all but the dearest crystals, PBE0-D4 are single points on those structures. The compound is taken to stay this crystal and to evaporate whole: melting, other crystal forms, the loss of a ligand and decomposition weren't calculated, so a value doesn't show that it can be sublimed. In a check against measurements, rev-vdW-DF2 met our marks for enthalpies and temperatures, but missed our mark for changes between like compounds. They're mostly halides, carbonyls, cyclopentadienyls and β-diketonates, with no amide or alkoxide. Some vibrations, single points and gases' shapes were redone after its first scores. On 69 measured crystals the enthalpy's mean error was 13% in rev-vdW-DF2, 13% in r²SCAN-D4, 19% in r²SCAN+rVV10 and 11% in PBE0-D4, with biases of +8%, +3%, +17% and +3%. Part of that is the measurements', as two of one compound differ by 13% on average, in the 39 that have several. In rev-vdW-DF2 the change between 92 like pairs was off by 14 kJ/mol (81% of its mean size), with the right sign in 40 of the 53 changes of 10 kJ/mol or more. On 29, the kelvins at which a measured pressure is reached were off by 8%, 12%, 8% and 12%, in that order of methods, and the pressures by a mean 1.0, 1.6, 1.0 and 1.7 powers of ten. For the 16 metal-organics, hypothetical packings included, log10 of the calculated pressure over the measured one averaged +1.2, +1.9, +0.1 and +2.4, and 9 M(acac)3's entropies of sublimation were 12 to 20% too high, which r²SCAN+rVV10's high enthalpies offset. Hypothetical packings were off by 24% in 25 enthalpies and 15% in 6 temperatures, in rev-vdW-DF2. The worst temperature, ZrBr4's, was off by -44%."], "members": [{"member": "W(C16H20)H2 (C16H20 is CC(C)(c1ccc[cH-]1)C(C)(C)c1ccc[cH-]1) in C2/c, hypothetical, packed as its analogue in COD 4073560", "rev-vdW-DF2": 124.5, "r²SCAN-D4": 112.0, "r²SCAN+rVV10": 130.1, "PBE0-D4": 110.9}, {"member": "W(C20H30Si)H2 (C20H30Si is Cc1c(C)c(C)[c-]([Si](C)(C)[c-]2c(C)c(C)c(C)c2C)c1C) in P-1, COD 4113428", "rev-vdW-DF2": 134.0, "r²SCAN-D4": 117.4, "r²SCAN+rVV10": 135.8, "PBE0-D4": 116.4}], "agreement": {"margin": 2.0, "all methods": {"on_each_member's_sign": {"agree": 2, "disagree": 0}, "on_each_pair's_order": {"agree": 1, "disagree": 0}}, "r²SCAN-D4 against rev-vdW-DF2": {"on_each_member's_sign": {"agree": 2, "disagree": 0}, "on_each_pair's_order": {"agree": 1, "disagree": 0}, "mean_difference": -14.5, "mean_absolute_difference_as_percent_of_the_mean_size": 11.3, "mean_absolute_difference_in_changes_between_members_as_percent_of_their_mean_size": 43.2}, "r²SCAN+rVV10 against rev-vdW-DF2": {"on_each_member's_sign": {"agree": 2, "disagree": 0}, "on_each_pair's_order": {"agree": 1, "disagree": 0}, "mean_difference": 3.7, "mean_absolute_difference_as_percent_of_the_mean_size": 2.9, "mean_absolute_difference_in_changes_between_members_as_percent_of_their_mean_size": 40.0}, "PBE0-D4 against rev-vdW-DF2": {"on_each_member's_sign": {"agree": 2, "disagree": 0}, "on_each_pair's_order": {"agree": 1, "disagree": 0}, "mean_difference": -15.6, "mean_absolute_difference_as_percent_of_the_mean_size": 12.1, "mean_absolute_difference_in_changes_between_members_as_percent_of_their_mean_size": 42.1}}}]}